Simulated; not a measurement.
{"formula": "SrCaZnN2", "space_group": "I4mm", "property": "spin–orbit splittings at the band edges", "method": {"name": "r²SCAN with spin–orbit coupling", "program": "dft", "known_error": "In our tests on 11 semiconductors with no atom heavier than tellurium, r²SCAN's split-off energies were typically 5% under the measured ones (in Carrier and Wei, arXiv:cond-mat/0403409), while its gaps are usually too narrow, and its spin splittings have had only one test against measurement (Sakano et al., arXiv:1205.3005)."}, "notes": ["The bands, and so the gap, were made self-consistent with spin–orbit coupling, with no atom moved.", "Coordinates of k are in the reciprocal axes of the conventional cell.", "The remaining notes are on the crystal's structure and ground state.", "The gap in r²SCAN is typically 20 to 30% too narrow, by our tests."], "structure": {"cell": {"a": 3.733, "c": 12.611}, "sites": [["Sr", "2a", 0, 0, 0], ["Ca", "2a", 0, 0, 0.322], ["Zn", "2a", 0, 0, 0.658], ["N", "2a", 0, 0, 0.5134], ["N", "2a", 0, 0, 0.802]], "relaxed_in": "r²SCAN", "starting_structure": "a calculated one from the Open Quantum Materials Database"}, "values": {"r²SCAN_gap_without_the_coupling_eV": 1.16, "r²SCAN_gap_with_the_coupling_eV": 1.14, "valence_top_at": "zone-boundary point k = (0, 0, 1)", "conduction_bottom_at": "Γ", "valence_spin_splitting_meV": 0, "valence_spin_splitting_coefficient_α_eV_Å": "under 0.05", "conduction_spin_splitting_meV": 0, "conduction_spin_splitting_coefficient_α_eV_Å": "under 0.05"}, "ground_state": {"method": "r²SCAN", "program": "dft", "energy_above_hull_meV_per_atom": 33, "magnetic_order": "none"}, "notes_on_the_results": {"notes": ["Without the coupling, neither edge is a threefold level that lies clear of the other bands, so no split-off energy is given.", "Spins at the valence edge: the band's two branches lie within 1 meV of each other. Near the zone-boundary point k = (0, 0, 1) they have no splitting that is linear in k, or one with a coefficient under 0.05 eV Å.", "Spins at the conduction edge: the band's two branches lie within 1 meV of each other. Near Γ they have no splitting that is linear in k, or one with a coefficient under 0.05 eV Å."]}, "run_times": {"this_property": ["r²SCAN+SOC single point with band energies (5 atoms, 100 k-points, with a search for the band edges over many further k-points): 9 s on 16 vCPUs (AMD EPYC)."]}}